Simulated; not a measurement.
{"formula": "CrHfTaO6", "space_group": "P4_2nm", "property": "relaxed structure and formation energy", "method": {"name": "r²SCAN+U (U = 1 eV on Cr)", "program": "dft", "known_error": "On oxides and halides with a U in our tests, it missed measured formation enthalpies by 0.03 eV per atom and volumes by 1% on average. Its competing phases and elements may have used any of our builds. Put on one zero, their energies agreed within 0.13 meV per atom in nine of ten, but about one magnetic run in fifty ended in another state."}, "notes": ["A learned potential took the relaxation's first steps, and DFT finished it. No distortion of lower symmetry was looked for, except any that an order of spins or orbitals brings, so the crystal may be unstable against one.", "The values with spin–orbit coupling rest on a further run, with no atom moved and the spins started along c. All the others leave it out.", "The hull is built from a list of measured and predicted phases of these elements, in the same method. Most of those were relaxed by a learned potential and then loosely by DFT, which in a few left the potential's cell as it was.", "The energies of the metals with a U, and of O₂, F₂ and Cl₂, each have a shift that is fitted to measured formation enthalpies.", "A label such as O1 counts that element's sites, in the structure's order.", "Our list of phases has no other structure of this formula, so none was compared.", "Its gap is called direct or indirect in the zone of the magnetic cell, which is twice as large as the crystal's primitive cell and folds its bands.", "In our tests on oxides, the gap in r²SCAN with a U missed measured ones by 0.5 eV on average, and was about as often too wide as too narrow.", "r²SCAN+U can choose the wrong magnetic order, or give one to a crystal that really has none."], "structure": {"cell": {"a": 4.713, "c": 9.266}, "sites": [["Cr", "2a", 0, 0, 0], ["Hf", "2a", 0, 0, 0.3308], ["Ta", "2a", 0, 0, 0.6659], ["O", "4c", 0.189, 0.189, 0.8325], ["O", "4c", 0.1984, 0.1984, 0.5078], ["O", "4c", 0.2003, 0.2003, 0.162]], "relaxed_in": "r²SCAN+U (U = 1 eV on Cr)", "before_relaxation": {"source": "a calculated one from the Alexandria database", "space_group": "P4_2nm", "cell": {"a": 4.764, "c": 9.349}, "sites": [["Cr", "2a", 0, 0, 0], ["Hf", "2a", 0, 0, 0.3308], ["Ta", "2a", 0, 0, 0.6661], ["O", "4c", 0.1903, 0.1903, 0.8312], ["O", "4c", 0.1965, 0.1965, 0.507], ["O", "4c", 0.2003, 0.2003, 0.1639]]}}, "values": {"formation_energy_eV_per_atom": -3.194, "energy_above_hull_meV_per_atom": 23, "band_gap_eV": 2.72, "gap_is_direct": false, "least_direct_gap_eV": 2.88, "density_g_per_cm3": 8.19, "volume_Å3_per_atom": 11.44, "magnetic_order": "antiferromagnetic", "kind_of_order_is_decided_in_this_method": true, "net_moment_μB_per_formula_unit": 0.0, "formation_energy_with_spin_orbit_eV_per_atom": -3.191, "band_gap_with_spin_orbit_eV": 2.72, "dimensions_of_bonding": 3, "is_polar": true, "nearest_neighbours_Å": {"Ta–O": 1.97, "Cr–O": 2.0, "Hf–O": 2.06}, "neighbours": {"Cr": "6 O (2 at 2.00 and 4 at 2.01 Å) [CrO₆ octahedron, angles 78 to 99°]", "Hf": "6 O (2 at 2.06, 2 at 2.07 and 2 at 2.11 Å) [HfO₆ octahedron, angles 78 to 101°]", "Ta": "6 O (2 at 1.97, 2 at 1.99 and 2 at 2.00 Å) [TaO₆ octahedron, angles 78 to 99°]", "O1": "1 Ta at 1.99 Å, 1 Cr at 2.00 Å and 1 Hf at 2.07 Å", "O2": "1 Ta at 1.97 Å, 1 Cr at 2.01 Å and 1 Hf at 2.11 Å", "O3": "1 Ta at 2.00 Å, 1 Cr at 2.01 Å and 1 Hf at 2.06 Å"}, "shortest_distances_of_other_pairs_Å": {"Cr–Hf": 3.07, "Cr–Ta": 3.1, "Hf–Ta": 3.11}, "lowest_mixture_of_other_formulas": [{"formula": "CrTaO4", "space_group": "I4_1md", "share_of_atoms": 0.667, "formation_energy_eV_per_atom": -2.875, "structure_is_from": "the Materials Project"}, {"formula": "HfO2", "space_group": "P2_1/c", "share_of_atoms": 0.333, "formation_energy_eV_per_atom": -3.9, "structure_is_from": "the Materials Project"}], "energy_above_that_mixture_meV_per_atom": 23}, "notes_on_the_results": {"notes": ["Through its 6 O, Cr shares edges with 1 Hf and 1 Ta, and corners with 4 Hf and 4 Ta. Through its 6 O, Hf shares edges with 1 Cr and 1 Ta, and corners with 4 Cr and 4 Ta. Through its 6 O, Ta shares edges with 1 Cr and 1 Hf, and corners with 4 Cr and 4 Hf.", "The formation energy is relative to Cr's fitted energy, hcp Hf, bcc Ta and O₂'s fitted energy.", "Occupations of the d shells' natural orbitals, out of 1 for each spin, with U = 1 eV on Cr: Cr, majority 0.98 × 2, 0.97, 0.30, 0.28 and minority 0.23, 0.22, 0.09, 0.08, 0.07."]}, "run_times": {"relaxation_and_ground_state": ["The learned potential PET-OMat, first guess at the structure, which DFT may not use (18 atoms): 8 s on 4 vCPUs (Intel Xeon).", "r²SCAN+U single point, 8 runs: from 13 s (18 atoms, 75 k-points, light settings) to 45 s (18 atoms, 192 k-points, spin-polarised) on 4 vCPUs (AMD EPYC), summing to 3.8 min.", "r²SCAN+U single point, 5 runs (spin-polarised): from 17 s (18 atoms, 192 k-points) to 58 s (36 atoms, 96 k-points) on 16 vCPUs (AMD EPYC), summing to 2.4 min.", "r²SCAN+U relaxation (18 atoms, 75 k-points, spin-polarised, 6 steps): 18 s on 16 vCPUs (AMD EPYC).", "r²SCAN+U single point with band energies, 4 runs (36 atoms, spin-polarised): from 32 s (24 k-points, bands at 15 k-points) to 1.8 min (96 k-points, bands at 71 k-points) on 16 vCPUs, summing to 4.8 min.", "r²SCAN+U+SOC single point with band energies (36 atoms, 24 k-points, bands at 15 k-points): 5.7 min on 16 vCPUs (AMD EPYC).", "Together these used 3.8 vCPU-hours."]}}